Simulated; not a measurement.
{"formula": "La2HfN2Se2", "space_group": "I4/mmm", "property": "effective masses", "method": {"name": "r²SCAN without spin–orbit coupling or phonons, as the bare bands' conductivity masses, averaged over each edge's carriers at 300 K", "program": "The DFT code and BoltzTraP2 26.3.1", "known_error": "In our tests against HSE06 with spin–orbit coupling, r²SCAN's mean masses were 8% off for the electrons of 12 semiconductors and 13% off for the holes of nine, which were mostly too light."}, "notes": ["A carrier's mass is the harmonic mean over directions.", "The distance to the next band is the least at one k-point, among the states within 0.1 eV of the edge.", "Spin–orbit coupling splits a degenerate valence top, and can make the holes' density-of-states mass lighter.", "The remaining notes are on the crystal's structure and ground state.", "The gap in r²SCAN is typically 20 to 30% too narrow, by our tests.", "With spin–orbit coupling a gap in r²SCAN is usually too narrow, so it needn't be nearer the real one than the gap without."], "structure": {"cell": {"a": 4.275, "c": 15.422}, "sites": [["La", "4e", 0, 0, 0.3867], ["Hf", "2a", 0, 0, 0], ["N", "4c", 0, 0.5, 0], ["Se", "4e", 0, 0, 0.1772]], "relaxed_in": "r²SCAN", "starting_structure": "a calculated one from the Alexandria database"}, "values": {"electron_mass_mₑ": 0.35, "electron_masses_by_direction_mₑ": {"in the ab plane": 0.24, "along c": 29}, "electron_density_of_states_mass_mₑ": 1.0, "effective_density_of_conduction_states_at_300_K_per_cm3": 2.5e+19, "conduction_bottom_at": "Γ", "distance_to_the_next_conduction_band_eV": 0.03, "hole_mass_mₑ": 0.48, "hole_masses_by_direction_mₑ": {"in the ab plane": 0.35, "along c": 1.5}, "hole_density_of_states_mass_mₑ": 0.85, "effective_density_of_valence_states_at_300_K_per_cm3": 2e+19, "valence_top_at": "Γ", "distance_to_the_next_valence_band_eV": 0.0}, "ground_state": {"method": "r²SCAN", "program": "dft", "energy_above_hull_meV_per_atom": 29, "magnetic_order": "none"}, "notes_on_the_results": {"notes": ["Two bands meet at the valence top."]}, "run_times": {"this_property": ["r²SCAN single point with band energies, 4 runs (7 atoms, 64 k-points): from 9 s (bands at 48 k-points) to 22 s (bands at 230 k-points) on 4 vCPUs (AMD EPYC), summing to 57 s.", "r²SCAN single point with band energies, 2 runs (7 atoms, 64 k-points, bands at 320 k-points): 9 to 10 s each on 16 vCPUs (AMD EPYC).", "BoltzTraP2, band interpolation and Boltzmann transport (7 atoms, 6 bands, 469 irreducible k-points): 17 s on 4 vCPUs (Intel Xeon).", "Together these used 10 vCPU-minutes."]}}